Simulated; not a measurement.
{"formula": "Hf6Zr2Mn", "space_group": "P-62m", "property": "orbital make-up of the electronic states", "method": {"name": "r²SCAN, with Löwdin's projections of the states", "program": "our DFT code", "known_error": "In our tests on 61 crystals, our DFT code and VASP agreed within 0.05 eV on a centre and 1 point on a share nine times in ten, but another choice of orbitals often changes a share by 10 to 60% of itself, and typically moves a centre by 0.1 eV, or by 0.3 for an early metal's d and 0.7 for a metal's p."}, "notes": ["Our DFT code projects the states on free atoms' orbitals, made orthogonal by Löwdin's method, and our own script averages over energy, so counts and shares are approximate.", "A shell's centre is the mean energy of the middle 80% of its filled states, over all its element's atoms, and its marks are the means around their 10% and 90% points. Its count includes its share of the bonds, so a formally empty shell has one too.", "Energies are from the Fermi level, and states are counted down to −12 eV, or −17 for Hf 5d and Zr 4d. A shell may have gaps between its marks, so its centre is a mean and needn't be a level. Weight in a distant band can pull a mark far out, and the centre too.", "Densities of states are of both spins, and are converged to about 5%, except beside narrow peaks and in dips. Those at the Fermi level are averaged over about 0.1 eV, so beside a steep edge they take in its tail.", "The rest of the states lies in shells that aren't named, such as most elements' outer s, or in no orbital, as between the atoms. Most metals' empty p shells aren't projected on, so their neighbours' counts and shares take in part of that weight.", "These states are calculated without spin–orbit coupling, which would split Hf 5d.", "The remaining notes are on the crystal's structure and ground state.", "r²SCAN can give a metal moments that are too large, or that the real one lacks, and can choose the wrong order."], "caution": "The crystal's structure or ground state is in some doubt; see the notes after the results.", "values": {"filled_shells": {"Hf 5d": {"electrons_per_atom": 3.0, "centre_eV": -1.66, "lower_mark_eV": -3.4, "upper_mark_eV": -0.4}, "Zr 4d": {"electrons_per_atom": 3.2, "centre_eV": -1.57, "lower_mark_eV": -3.2, "upper_mark_eV": -0.4}, "Mn 3d": {"electrons_per_atom": 5.5, "centre_eV": -2.89, "lower_mark_eV": -3.8, "upper_mark_eV": -0.9}}, "states_at_the_fermi_level_per_eV_per_atom": 0.78, "mean_states_per_eV_per_atom_in_ranges_from_the_fermi_level": {"−1.5 to 0 eV": 1.08, "−0.3 to 0 eV": 0.89, "0 to 0.3 eV": 0.92, "0 to 1.5 eV": 1.21}, "shares_at_the_fermi_level_percent": {"Hf 5d": 62, "Zr 4d": 18, "Mn 3d": 5, "the rest": 15}, "states_at_the_fermi_level_per_eV_per_atom_of_its_element": {"Hf 5d": 0.73, "Zr 4d": 0.63, "Mn 3d": 0.34}}, "structure": {"cell": {"a": 8.452, "c": 3.163}, "sites": [["Hf", "3f", 0.29, 0, 0], ["Hf", "3g", 0.6468, 0, 0.5], ["Zr", "2c", "1/3", "2/3", 0], ["Mn", "1b", 0, 0, 0.5]], "relaxed_in": "r²SCAN", "starting_structure": "a calculated one from the Alexandria database"}, "ground_state": {"method": "r²SCAN", "program": "our DFT code", "energy_above_hull_meV_per_atom": 79, "magnetic_order": "antiferromagnetic", "kind_of_order_is_decided_in_this_method": false}, "notes_on_the_results": {"notes": ["Within 1.5 eV of the Fermi level the density of states, per eV and atom and averaged over about 0.1 eV, is highest (1.70) at the upper end of that range. Within 1.5 eV of the Fermi level it is lowest (0.78) at the Fermi level.", "The remaining notes are on the crystal's structure and ground state.", "The magnetic order is undecided, since the lowest states are too close to rank with confidence.", "In its magnetic order, a distortion shifts atoms by up to 0.08 Å, which is averaged out in the structure that is given."]}, "run_times": {"this_property": ["Our DFT code, r²SCAN single point with density of states (36 atoms, 75 k-points, 486-point k-mesh for the density of states, spin-polarised): 17 min on 16 vCPUs (Intel Xeon)."]}}